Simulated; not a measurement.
{"material": "amorphous Si₃₈Ge₂₈Te₃₄", "family": "selector and phase-change alloys", "design": {"base": "Te", "second": "Ge", "second_percent": 28, "third": "Si", "third_percent": 38, "fourth": null, "fourth_percent": 0}, "nominal_atomic_percent": {"Ge": 28.0, "Si": 38.0, "Te": 34.0}, "method": "One cell of this glass, which learned potentials quenched from the melt and DFT then relaxed. One cell's values scatter about the glass's. The melts were cooled under a load, which was chosen to bring six trial glasses near their measured densities. So fast a quench leaves more disorder than a real glass has, and the composition may really crystallise or unmix. VASP then calculated the cells in r²SCAN+rVV10 at one k-point, without spin. A cell counts as relaxed if no force is over 0.15 eV/Å. A learned potential proposes how the ions follow a strain or a field, and directions in which it slides are pinned. That can leave one cell's modulus a fifth too high. The moduli are Voigt's averages, an upper bound. Neighbours are counted within 0.4 Å of the sum of their covalent radii but not across four-membered rings, and their means are over the atoms. The mean bond length averages each kind of bond's median. The formation energy is from the elements' crystals and molecules, whose runs had their own cutoff and k-meshes, with no correction. The electrons' responses are plain r²SCAN's. The spectrum is of independent electrons on a finer mesh, with the empty bands raised by HSE06's shift. Tauc's line is fitted where α is 100,000 to 400,000 per cm. The index is at 1550 nm, from that spectrum alone. The index leaves out the defects' absorption, below the Tauc gap or under 0.25 eV in r²SCAN. A nearly gapless cell's index can be a fifth from the others'.", "check_against_measurements": {"summary": "Against measurements on chalcogenide films and glasses, this method's mean error, and its root-mean-square error in a change, were: density 3% low and 4% (32 cases, and 1 with no value); Young's modulus 14% low and 20% (32 cases); index 7% high and 11% (18 cases); dielectric constant κ 4% high and 24% (8 cases, and 2 with no value); Tauc gap 22% low and 29% (27 cases). Over amorphous materials of all sorts, they were 1% high and 2% for 50 bond lengths, and 1% high and 13% for 53 coordination numbers. Between like materials the Tauc gap did no better than predicting no change. There were too few cases to judge dielectric constant κ. No formation energy or thermal conductivity was compared.", "properties": {"density": {"bar": "met", "least_change_taken_as_resolved": "10%"}, "Young's modulus": {"bar": "missed, with an error in a change of 20%, against a bar of 13% and 44% for predicting no change", "least_change_taken_as_resolved": "22%"}, "refractive index": {"bar": "missed, with an error in a change of 11%, against a bar of 3.5% and 22% for predicting no change", "least_change_taken_as_resolved": "13%"}, "mean bond length": {"bar": "missed, with an error in a change of 2.7% among films, against a bar of 2% and 22% for predicting no change", "least_change_taken_as_resolved": "4%"}, "mean coordination number": {"bar": "missed, with an error in a change of 13% (15% among films), against a bar of 10% and 69% for predicting no change", "least_change_taken_as_resolved": "17%"}}, "failed": {"Tauc gap, between like materials": "an error in a change of 29%, against a bar of 9% and 24% for predicting no change"}}, "atoms_in_the_cell": {"Ge": 28, "Si": 38, "Te": 34}, "density_g_per_cm3": 4.483, "youngs_modulus_gpa": 45.201, "mean_coordination": 3.34, "mean_bond_length_angstrom": 2.504, "formation_energy_ev_per_atom": 0.114, "refractive_index": 4.168, "tauc_gap_ev": 0.717, "bulk_modulus_gpa": 31.964, "shear_modulus_gpa": 17.876, "hse06_gap_between_levels_at_gamma_ev": 0.538, "failures": ["It gave no response to a field. Its ε∞ was very uneven or far too large, as a level in the gap can make it, and is left out."], "structure_from_the_learned_potential": {"cubic_cell_side_angstrom": 14.059, "positions_angstrom": {"Ge": [[5.877, 1.973, 7.255], [2.981, 11.47, 9.922], [0.943, 3.576, 9.975], [5.719, 2.43, 11.053], [13.002, 0.54, 9.354], [11.251, 8.952, 2.0], [11.573, 10.68, 0.231], [8.535, 12.84, 12.368], [13.755, 6.57, 3.399], [11.308, 6.987, 8.933], [6.156, 0.659, 9.41], [9.974, 3.294, 1.625], [7.917, 9.641, 9.837], [1.332, 10.157, 1.972], [2.852, 0.646, 8.377], [8.419, 10.917, 7.738], [11.234, 11.335, 9.956], [8.443, 0.062, 10.172], [10.524, 13.882, 6.789], [10.342, 9.976, 6.359], [3.175, 10.601, 0.143], [2.495, 1.988, 4.84], [10.268, 5.269, 4.692], [6.76, 7.568, 9.241], [5.278, 0.058, 5.683], [6.871, 11.053, 13.137], [13.501, 13.655, 13.862], [11.697, 9.417, 8.406]], "Si": [[0.929, 11.516, 8.676], [9.66, 12.716, 8.696], [4.521, 1.92, 13.065], [2.635, 4.645, 11.2], [9.969, 5.598, 2.283], [9.198, 12.402, 3.521], [5.131, 12.523, 9.339], [9.617, 0.316, 13.853], [12.702, 1.297, 4.594], [10.254, 11.118, 12.18], [4.639, 4.338, 9.977], [6.119, 10.918, 10.789], [10.884, 12.07, 5.186], [10.599, 1.641, 3.438], [11.658, 1.851, 10.903], [10.27, 13.792, 1.976], [7.902, 3.117, 11.879], [11.766, 3.555, 7.924], [11.751, 1.102, 13.118], [4.134, 7.764, 11.715], [9.417, 2.254, 10.298], [0.185, 12.043, 12.252], [9.433, 3.532, 8.298], [4.323, 9.526, 10.21], [8.037, 2.857, 6.511], [4.027, 5.308, 5.601], [12.417, 1.357, 7.047], [3.017, 8.009, 4.122], [8.395, 2.284, 14.043], [12.629, 3.794, 10.125], [4.366, 3.924, 7.603], [5.738, 6.205, 10.882], [13.341, 12.35, 10.09], [3.388, 13.876, 13.354], [9.06, 8.621, 2.908], [12.228, 12.623, 1.536], [9.227, 1.247, 5.346], [2.53, 11.974, 12.231]], "Te": [[11.925, 5.936, 11.233], [6.1, 2.03, 1.015], [5.359, 7.205, 4.563], [12.683, 5.766, 7.064], [7.925, 6.895, 1.531], [11.943, 6.651, 0.986], [7.377, 0.153, 3.985], [4.625, 8.349, 7.973], [9.183, 7.787, 5.301], [8.849, 6.068, 8.302], [1.805, 6.575, 5.829], [5.805, 11.807, 6.945], [2.948, 3.844, 13.55], [2.908, 10.452, 4.218], [1.848, 3.113, 7.482], [1.604, 0.48, 0.983], [0.203, 9.247, 7.844], [1.256, 1.07, 10.648], [12.901, 9.125, 4.001], [9.269, 8.818, 11.956], [12.216, 3.249, 0.281], [7.676, 4.5, 4.628], [1.759, 6.974, 11.413], [1.39, 13.119, 6.813], [13.164, 12.722, 4.003], [13.661, 9.692, 13.051], [0.31, 2.804, 3.573], [4.85, 8.527, 13.978], [5.06, 12.465, 0.641], [4.09, 3.727, 3.69], [1.865, 7.41, 1.899], [3.542, 13.925, 3.654], [7.541, 10.602, 2.916], [7.669, 5.57, 12.369]]}}, "structure_relaxed_by_dft": {"cubic_cell_side_angstrom": 14.019, "positions_angstrom": {"Ge": [[5.891, 2.019, 7.258], [2.994, 11.533, 9.958], [0.946, 3.499, 10.036], [5.743, 2.452, 11.012], [12.991, 0.437, 9.404], [11.225, 8.979, 2.03], [11.509, 10.668, 0.203], [8.489, 12.806, 12.275], [13.732, 6.5, 3.424], [11.213, 6.927, 8.835], [6.143, 0.686, 9.363], [9.903, 3.256, 1.629], [8.023, 9.639, 9.824], [1.323, 10.139, 1.912], [2.778, 0.648, 8.087], [8.296, 10.741, 7.623], [11.183, 11.249, 9.913], [8.431, 0.012, 10.06], [10.632, 13.813, 6.771], [10.368, 9.96, 6.401], [3.262, 10.575, 0.181], [2.388, 2.121, 4.81], [10.279, 5.282, 4.756], [6.755, 7.659, 9.115], [5.025, 0.132, 5.802], [6.839, 11.041, 13.091], [13.456, 13.628, 13.839], [11.761, 9.36, 8.374]], "Si": [[0.931, 11.479, 8.724], [9.617, 12.576, 8.574], [4.566, 1.963, 13.047], [2.652, 4.632, 11.194], [9.975, 5.538, 2.333], [9.038, 12.319, 3.522], [5.12, 12.538, 9.331], [9.555, 0.283, 13.79], [12.625, 1.333, 4.458], [10.167, 11.049, 12.13], [4.65, 4.367, 9.955], [6.167, 10.904, 10.716], [10.807, 12.001, 5.145], [10.494, 1.568, 3.372], [11.645, 1.775, 10.889], [10.141, 13.675, 1.948], [7.946, 3.139, 11.798], [11.829, 3.414, 7.835], [11.685, 1.083, 13.099], [4.121, 7.766, 11.678], [9.428, 2.187, 10.206], [0.228, 11.971, 12.294], [9.505, 3.473, 8.213], [4.326, 9.543, 10.206], [8.051, 2.822, 6.475], [4.097, 5.329, 5.615], [12.645, 1.255, 6.987], [3.045, 8.004, 4.084], [8.388, 2.28, 13.97], [12.588, 3.738, 10.089], [4.354, 3.931, 7.616], [5.739, 6.279, 10.771], [13.298, 12.25, 10.176], [3.392, 13.907, 13.37], [9.009, 8.628, 2.908], [12.149, 12.591, 1.517], [9.212, 1.169, 5.352], [2.568, 11.975, 12.272]], "Te": [[11.781, 5.88, 11.166], [6.128, 2.046, 1.036], [5.407, 7.272, 4.599], [12.681, 5.678, 7.045], [7.938, 6.834, 1.56], [11.937, 6.642, 1.048], [7.265, 0.107, 4.076], [4.51, 8.436, 7.944], [9.182, 7.8, 5.287], [8.757, 5.967, 8.224], [1.854, 6.549, 5.815], [5.5, 11.828, 6.908], [3.162, 4.009, 13.566], [2.927, 10.448, 4.169], [1.764, 3.171, 7.47], [1.54, 0.695, 0.902], [0.37, 9.11, 8.091], [1.37, 0.981, 10.58], [12.945, 9.117, 4.009], [9.18, 8.749, 12.105], [12.158, 3.248, 0.281], [7.687, 4.463, 4.591], [1.747, 6.944, 11.343], [1.131, 13.043, 6.74], [13.102, 12.58, 3.915], [13.626, 9.627, 13.071], [0.223, 2.947, 3.461], [4.9, 8.466, 13.945], [5.092, 12.505, 0.693], [4.056, 3.804, 3.647], [1.86, 7.379, 1.857], [3.424, 13.971, 3.644], [7.377, 10.521, 2.939], [7.596, 5.568, 12.333]]}}, "run_times": ["melt and quench on a learned NEP in LAMMPS, and an anneal on PET-MAD-S 1.6, 6 runs (100 atoms): 1,461 to 2,010 s each on 4 vCPUs (AMD EPYC).", "r²SCAN+rVV10 relaxation in VASP, 6 runs (100 atoms): 330 to 3,017 s each on 16 vCPUs (AMD EPYC, Intel Xeon).", "r²SCAN response to a field in VASP, 4 runs (100 atoms): 2,297 to 3,890 s each on 16 vCPUs (AMD EPYC).", "r²SCAN+rVV10 force constants in VASP, 4 runs (100 atoms): 383 to 742 s each on 16 vCPUs (AMD EPYC, Intel Xeon).", "r²SCAN+rVV10 elastic constants in VASP, 6 runs (100 atoms): 712 to 2,332 s each on 16 vCPUs (AMD EPYC, Intel Xeon).", "HSE06 levels in VASP, 4 runs (100 atoms): 147 to 205 s each on 16 vCPUs (AMD EPYC).", "r²SCAN optical spectrum in VASP, 4 runs (100 atoms): 459 to 632 s each on 16 vCPUs (AMD EPYC)."]}